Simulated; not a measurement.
{"formula": "Bi25FeO40", "space_group": "P23", "property": "infrared spectrum", "method": {"name": "r²SCAN+U (U = 2.5 eV on Fe), from the harmonic vibrations at Γ and the Born charges, with those charges from Berry phases, and with the electronic permittivity in HSE06", "program": "dft", "known_error": "In our tests of r²SCAN on 200 measured infrared and Raman lines of 41 crystals, half of the frequencies were within 1.6% and nine in ten within 7%, soft ones worst, but no intensity was compared with a measurement; none of those tests was on a magnet."}, "notes": ["In our tests HSE06's electronic permittivity was 5% below the measured one in MnO, and 7 to 25% below PBEsol+U's in four oxides.", "By symmetry, the optical modes are 16A + 16E, seen in Raman spectra alone; and 49T, seen in both Raman and infrared spectra.", "Only a few kinds of bond are examined in naming a mode's motion, so it may also stretch others.", "The lines are at their harmonic, transverse frequencies, and a negative one is imaginary. Stability away from Γ wasn't calculated. Intensities are areas, averaged over directions and for a mole of the formula as it's written. A relative one has the largest as 100, and is null where symmetry forbids the line. Only the main shares of the kinetic energy are given.", "The values leave out spin–orbit coupling.", "The remaining notes are on the crystal's structure and ground state.", "In our tests on oxides, the gap in r²SCAN with a U missed measured ones by 0.5 eV on average, and was about as often too wide as too narrow.", "r²SCAN+U can choose the wrong magnetic order, or give one to a crystal that really has none."], "caution": "Some of these results are doubtful; see the notes after them.", "values": {"infrared_active_lines": 49, "strongest_line_cm-1": 219, "its_intensity_km_per_mol": 12814, "total_intensity_km_per_mol": 68794, "highest_polar_longitudinal_frequency_cm-1": 633, "lines": [{"frequency_cm-1": -19, "symmetry": "T", "relative_intensity": 15, "raman_active": true, "kinetic_energy": "Bi 87%"}, {"frequency_cm-1": 32, "symmetry": "T", "relative_intensity": 8, "raman_active": true, "kinetic_energy": "Bi 91%"}, {"frequency_cm-1": 38, "symmetry": "T", "relative_intensity": 0, "raman_active": true, "kinetic_energy": "Bi 87%"}, {"frequency_cm-1": 46, "symmetry": "T", "relative_intensity": 0, "raman_active": true, "kinetic_energy": "Bi 93%"}, {"frequency_cm-1": 48, "symmetry": "E", "relative_intensity": null, "raman_active": true, "kinetic_energy": "Bi 97%"}, {"frequency_cm-1": 50, "symmetry": "T", "relative_intensity": 0, "raman_active": true, "kinetic_energy": "Bi 96%"}, {"frequency_cm-1": 59, "symmetry": "T", "relative_intensity": 0, "raman_active": true, "kinetic_energy": "Bi 93%"}, {"frequency_cm-1": 63, "symmetry": "A", "relative_intensity": null, "raman_active": true, "kinetic_energy": "Bi 89%"}, {"frequency_cm-1": 65, "symmetry": "T", "relative_intensity": 0, "raman_active": true, "kinetic_energy": "Bi 91%"}, {"frequency_cm-1": 65, "symmetry": "E", "relative_intensity": null, "raman_active": true, "kinetic_energy": "Bi 97%"}, {"frequency_cm-1": 76, "symmetry": "T", "relative_intensity": 0, "raman_active": true, "kinetic_energy": "Bi 89%"}, {"frequency_cm-1": 81, "symmetry": "E", "relative_intensity": null, "raman_active": true, "kinetic_energy": "Bi 95%"}, {"frequency_cm-1": 83, "symmetry": "A", "relative_intensity": null, "raman_active": true, "kinetic_energy": "Bi 80%, O 20%"}, {"frequency_cm-1": 84, "symmetry": "T", "relative_intensity": 0, "raman_active": true, "kinetic_energy": "Bi 93%"}, {"frequency_cm-1": 86, "symmetry": "T", "relative_intensity": 5, "raman_active": true, "kinetic_energy": "Bi 82%, O 18%"}, {"frequency_cm-1": 90, "symmetry": "T", "relative_intensity": 15, "raman_active": true, "kinetic_energy": "Bi 75%, O 24%"}, {"frequency_cm-1": 93, "symmetry": "E", "relative_intensity": null, "raman_active": true, "kinetic_energy": "Bi 91%"}, {"frequency_cm-1": 93, "symmetry": "A", "relative_intensity": null, "raman_active": true, "kinetic_energy": "Bi 87%"}, {"frequency_cm-1": 101, "symmetry": "T", "relative_intensity": 20, "raman_active": true, "kinetic_energy": "Bi 68%, O 27%"}, {"frequency_cm-1": 102, "symmetry": "T", "relative_intensity": 8, "raman_active": true, "kinetic_energy": "Bi 83%, O 17%"}, {"frequency_cm-1": 104, "symmetry": "T", "relative_intensity": 1, "raman_active": true, "kinetic_energy": "Bi 83%, O 16%"}, {"frequency_cm-1": 108, "symmetry": "A", "relative_intensity": null, "raman_active": true, "kinetic_energy": "Bi 79%, O 21%"}, {"frequency_cm-1": 109, "symmetry": "T", "relative_intensity": 0, "raman_active": true, "kinetic_energy": "Bi 87%"}, {"frequency_cm-1": 114, "symmetry": "E", "relative_intensity": null, "raman_active": true, "kinetic_energy": "Bi 90%"}, {"frequency_cm-1": 116, "symmetry": "T", "relative_intensity": 8, "raman_active": true, "kinetic_energy": "Bi 83%, O 16%"}, {"frequency_cm-1": 121, "symmetry": "T", "relative_intensity": 0, "raman_active": true, "kinetic_energy": "Bi 85%, O 15%"}, {"frequency_cm-1": 126, "symmetry": "T", "relative_intensity": 20, "raman_active": true, "kinetic_energy": "O 43%, Bi 42%"}, {"frequency_cm-1": 128, "symmetry": "E", "relative_intensity": null, "raman_active": true, "kinetic_energy": "Bi 92%"}, {"frequency_cm-1": 129, "symmetry": "T", "relative_intensity": 0, "raman_active": true, "kinetic_energy": "Bi 85%, O 15%"}, {"frequency_cm-1": 134, "symmetry": "T", "relative_intensity": 1, "raman_active": true, "kinetic_energy": "O 53%, Bi 39%"}, {"frequency_cm-1": 139, "symmetry": "A", "relative_intensity": null, "raman_active": true, "kinetic_energy": "Bi 90%"}, {"frequency_cm-1": 142, "symmetry": "A", "relative_intensity": null, "raman_active": true, "kinetic_energy": "Bi 74%, O 26%"}, {"frequency_cm-1": 166, "symmetry": "A", "relative_intensity": null, "raman_active": true, "kinetic_energy": "O 67%, Bi 33%"}, {"frequency_cm-1": 174, "symmetry": "T", "relative_intensity": 5, "raman_active": true, "kinetic_energy": "O 90%"}, {"frequency_cm-1": 174, "symmetry": "A", "relative_intensity": null, "raman_active": true, "kinetic_energy": "O 76%, Bi 24%"}, {"frequency_cm-1": 176, "symmetry": "T", "relative_intensity": 25, "raman_active": true, "kinetic_energy": "O 84%, Bi 16%"}, {"frequency_cm-1": 188, "symmetry": "T", "relative_intensity": 0, "raman_active": true, "kinetic_energy": "O 84%"}, {"frequency_cm-1": 193, "symmetry": "E", "relative_intensity": null, "raman_active": true, "kinetic_energy": "O 97%"}, {"frequency_cm-1": 195, "symmetry": "T", "relative_intensity": 0, "raman_active": true, "kinetic_energy": "O 94%"}, {"frequency_cm-1": 205, "symmetry": "T", "relative_intensity": 8, "raman_active": true, "kinetic_energy": "O 83%, Bi 17%"}, {"frequency_cm-1": 212, "symmetry": "E", "relative_intensity": null, "raman_active": true, "kinetic_energy": "O 96%"}, {"frequency_cm-1": 219, "symmetry": "T", "relative_intensity": 100, "raman_active": true, "kinetic_energy": "O 79%"}, {"frequency_cm-1": 226, "symmetry": "T", "relative_intensity": 7, "raman_active": true, "kinetic_energy": "O 89%"}, {"frequency_cm-1": 238, "symmetry": "E", "relative_intensity": null, "raman_active": true, "kinetic_energy": "O 94%"}, {"frequency_cm-1": 249, "symmetry": "T", "relative_intensity": 0, "raman_active": true, "kinetic_energy": "O 87%"}, {"frequency_cm-1": 254, "symmetry": "A", "relative_intensity": null, "raman_active": true, "kinetic_energy": "O 89%"}, {"frequency_cm-1": 265, "symmetry": "T", "relative_intensity": 5, "raman_active": true, "kinetic_energy": "O 94%"}, {"frequency_cm-1": 274, "symmetry": "T", "relative_intensity": 0, "raman_active": true, "kinetic_energy": "O 96%"}, {"frequency_cm-1": 276, "symmetry": "E", "relative_intensity": null, "raman_active": true, "kinetic_energy": "O 97%"}, {"frequency_cm-1": 283, "symmetry": "T", "relative_intensity": 11, "raman_active": true, "kinetic_energy": "O 89%"}, {"frequency_cm-1": 298, "symmetry": "T", "relative_intensity": 60, "raman_active": true, "kinetic_energy": "O 89%"}, {"frequency_cm-1": 313, "symmetry": "A", "relative_intensity": null, "raman_active": true, "kinetic_energy": "O 90%", "motion": "stretches Bi–O"}, {"frequency_cm-1": 325, "symmetry": "T", "relative_intensity": 1, "raman_active": true, "kinetic_energy": "O 93%"}, {"frequency_cm-1": 331, "symmetry": "E", "relative_intensity": null, "raman_active": true, "kinetic_energy": "O 96%"}, {"frequency_cm-1": 333, "symmetry": "T", "relative_intensity": 11, "raman_active": true, "kinetic_energy": "O 94%", "motion": "stretches Bi–O"}, {"frequency_cm-1": 334, "symmetry": "A", "relative_intensity": null, "raman_active": true, "kinetic_energy": "O 92%"}, {"frequency_cm-1": 355, "symmetry": "T", "relative_intensity": 4, "raman_active": true, "kinetic_energy": "O 93%", "motion": "stretches Bi–O"}, {"frequency_cm-1": 359, "symmetry": "E", "relative_intensity": null, "raman_active": true, "kinetic_energy": "O 94%", "motion": "stretches Bi–O"}, {"frequency_cm-1": 368, "symmetry": "T", "relative_intensity": 0, "raman_active": true, "kinetic_energy": "O 94%", "motion": "stretches Bi–O"}, {"frequency_cm-1": 372, "symmetry": "T", "relative_intensity": 0, "raman_active": true, "kinetic_energy": "O 94%", "motion": "stretches Bi–O"}, {"frequency_cm-1": 384, "symmetry": "A", "relative_intensity": null, "raman_active": true, "kinetic_energy": "O 92%"}, {"frequency_cm-1": 433, "symmetry": "T", "relative_intensity": 0, "raman_active": true, "kinetic_energy": "O 98%", "motion": "stretches Bi–O"}, {"frequency_cm-1": 442, "symmetry": "E", "relative_intensity": null, "raman_active": true, "kinetic_energy": "O 98%", "motion": "stretches Bi–O"}, {"frequency_cm-1": 450, "symmetry": "T", "relative_intensity": 66, "raman_active": true, "kinetic_energy": "O 96%", "motion": "stretches Bi–O"}, {"frequency_cm-1": 462, "symmetry": "T", "relative_intensity": 4, "raman_active": true, "kinetic_energy": "O 93%", "motion": "stretches Bi–O"}, {"frequency_cm-1": 477, "symmetry": "T", "relative_intensity": 7, "raman_active": true, "kinetic_energy": "O 93%", "motion": "stretches Bi–O"}, {"frequency_cm-1": 486, "symmetry": "E", "relative_intensity": null, "raman_active": true, "kinetic_energy": "O 98%", "motion": "stretches Bi–O"}, {"frequency_cm-1": 495, "symmetry": "T", "relative_intensity": 21, "raman_active": true, "kinetic_energy": "O 86%", "motion": "stretches Bi–O and Fe–O"}, {"frequency_cm-1": 526, "symmetry": "T", "relative_intensity": 59, "raman_active": true, "kinetic_energy": "O 96%", "motion": "stretches Bi–O"}, {"frequency_cm-1": 549, "symmetry": "T", "relative_intensity": 3, "raman_active": true, "kinetic_energy": "O 95%", "motion": "stretches Bi–O"}, {"frequency_cm-1": 549, "symmetry": "A", "relative_intensity": null, "raman_active": true, "kinetic_energy": "O 97%", "motion": "stretches Bi–O"}, {"frequency_cm-1": 554, "symmetry": "T", "relative_intensity": 0, "raman_active": true, "kinetic_energy": "O 96%", "motion": "stretches Bi–O"}, {"frequency_cm-1": 571, "symmetry": "T", "relative_intensity": 17, "raman_active": true, "kinetic_energy": "O 95%", "motion": "stretches Bi–O"}, {"frequency_cm-1": 580, "symmetry": "A", "relative_intensity": null, "raman_active": true, "kinetic_energy": "O 100%", "motion": "stretches Fe–O"}, {"frequency_cm-1": 596, "symmetry": "T", "relative_intensity": 15, "raman_active": true, "kinetic_energy": "O 94%", "motion": "stretches Bi–O"}, {"frequency_cm-1": 606, "symmetry": "E", "relative_intensity": null, "raman_active": true, "kinetic_energy": "O 95%", "motion": "stretches Bi–O"}, {"frequency_cm-1": 610, "symmetry": "T", "relative_intensity": 0, "raman_active": true, "kinetic_energy": "O 96%", "motion": "stretches Bi–O"}, {"frequency_cm-1": 627, "symmetry": "T", "relative_intensity": 1, "raman_active": true, "kinetic_energy": "O 94%", "motion": "stretches Bi–O"}, {"frequency_cm-1": 627, "symmetry": "E", "relative_intensity": null, "raman_active": true, "kinetic_energy": "O 96%", "motion": "stretches Bi–O"}, {"frequency_cm-1": 630, "symmetry": "A", "relative_intensity": null, "raman_active": true, "kinetic_energy": "O 100%", "motion": "stretches Bi–O"}, {"frequency_cm-1": 651, "symmetry": "A", "relative_intensity": null, "raman_active": true, "kinetic_energy": "O 96%", "motion": "stretches Bi–O"}]}, "structure": {"cell": {"a": 10.254}, "sites": [["Bi", "1a", 0, 0, 0], ["Bi", "12j", 0.0165, 0.1799, 0.3239], ["Bi", "12j", 0.1849, 0.4857, 0.6733], ["Fe", "1b", 0.5, 0.5, 0.5], ["O", "4e", 0.1854, 0.1854, 0.1854], ["O", "4e", 0.3926, 0.3926, 0.3926], ["O", "4e", 0.6925, 0.6925, 0.6925], ["O", "4e", 0.8875, 0.8875, 0.8875], ["O", "12j", 0.0113, 0.3676, 0.7428], ["O", "12j", 0.1356, 0.2493, 0.4873]], "relaxed_in": "r²SCAN+U (U = 2.5 eV on Fe)", "starting_structure": "a calculated one from the Materials Project"}, "ground_state": {"method": "r²SCAN+U", "program": "dft", "energy_above_hull_meV_per_atom": 12, "magnetic_order": "ferromagnetic", "kind_of_order_is_decided_in_this_method": false}, "notes_on_the_results": {"notes": ["The Born charges, as means over directions and each element's atoms, are 4.27 for Bi, 2.79 for Fe and −2.74 for O. A line's dipole needn't follow from the mean Born charges, since their principal values run from 3.16 to 5.42 for Bi and from −4.10 to −1.33 for O.", "The lowest vibration at Γ, at 19i cm⁻¹, is too near zero to tell whether the crystal would distort.", "The remaining notes are on the crystal's structure and ground state.", "The magnetic order is undecided, since the lowest states are too close to rank with confidence. The spins lie 10.3 Å or more apart and hardly couple, so they would be paramagnetic at all but the lowest temperatures."]}, "run_times": {"this_property": ["r²SCAN+U finite-difference Γ-point phonons with their ground state (66 atoms, 3×3×3 k-mesh, spin-polarised): 1.8 min on one H100 GPU.", "r²SCAN+U single point with Berry-phase polarisation (66 atoms, 4×4×4 k-mesh, spin-polarised): 6.9 min on 4 vCPUs (Intel Xeon Platinum 8488C).", "r²SCAN+U single point with Berry-phase polarisation, 22 runs (66 atoms, 4×4×4 k-mesh, spin-polarised): 2.8 to 11 min each on 16 vCPUs, summing to 1.8 h.", "r²SCAN+U single point with Berry-phase polarisation, 12 runs (66 atoms, 4×4×4 k-mesh, spin-polarised): 12 to 14 s each on one H100 GPU, summing to 2.5 min.", "HSE06 single point (66 atoms, 3×3×3 k-mesh, spin-polarised): 9.1 min on 16 vCPUs (AMD EPYC).", "HSE06 DFPT permittivity and Born charges with their ground state (66 atoms, 3×3×3 k-mesh, further k-points of its own for the field's response, spin-polarised): 1.8 h on 32 vCPUs (Intel Xeon).", "Together these used 91 vCPU-hours and 4.4 min of an H100."]}}